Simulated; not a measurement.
{"title": "First ligand exchange, on Si(100)-(2×1), with one OH and one H on each dimer, and every OH on the same side of the row: ZrCp(NMe₂)₃ binds at O–H and loses NMe₂ as HNMe₂", "sort": "first ligand exchange", "process": "Steps of this sort occur in a precursor's half-cycle of atomic layer deposition. These molecules and this surface are one of many combinations that were calculated for comparison, and need not be a working process.", "equation": "O–H* + ZrCp(NMe₂)₃ → O–Zr(C₅H₅)(NMe₂)₂* + HNMe₂", "notation": "A star marks what is bound to the surface. Cp is cyclopentadienyl and NMe₂ is dimethylamido.", "surface": "Si(100)-(2×1), with one OH and one H on each dimer, and every OH on the same side of the row", "molecules": ["ZrCp(NMe₂)₃, (cyclopentadienyl)tris(dimethylamido)zirconium", "HNMe₂, dimethylamine"], "series": [{"series": "on several surfaces: ZrCp(NMe₂)₃ binds at X–H and loses NMe₂ as HNMe₂", "what_changes": "the surface", "here": "Si(100)-(2×1), with one OH and one H on each dimer, and every OH on the same side of the row"}, {"series": "on Si(100)-(2×1), with one OH and one H on each dimer, and every OH on the same side of the row: a precursor of Zr binds at O–H and loses NMe₂ as HNMe₂", "what_changes": "the rest of the precursor", "here": "ZrCp(NMe₂)₃"}, {"series": "on Si(100)-(2×1), with one OH and one H on each dimer, and every OH on the same side of the row: ZrCp(NMe₂)₃ loses one NMe₂ after another, the first as it arrives from the gas", "what_changes": "the number of ligands already lost", "here": 0}], "method": {"slab": "The slab was cut from the bulk crystal, with 7 atomic layers and an H-capped back. The lowest 2 layers and their H are held. The best arrangements from annealing with the learned potential PET-MAD-S were at most 0.01 eV lower in DFT. The cell has r²SCAN+rVV10's own lattice constants. For this record DFT relaxed all but the 32 held atoms of the slab's 84 (Si₅₆H₂₄O₄), in a periodic cell of 10.87 by 10.87 Å at 90° (1.18 nm²) that is 32.5 Å high. Any DFT that went into making the slab beforehand, as for its lattice constants, was done in our DFT code, another plane-wave PAW code.", "dft": "Plane-wave PAW DFT in VASP 6.6.1, with a cutoff of 500 eV, a 2×2 mesh of k-points shifted from Γ by 0.5 and 0.5 of a step, Gaussian smearing of 0.01 eV and a dipole correction. Each gas is one molecule in a box, at the same cutoff. The PAW datasets are VASP's C_GW_new, H_GW, N_GW_new, O_GW_new, Si and Zr_sv_GW, whose projectors are applied in real space on slabs. Structures were converged on r²SCAN+rVV10's own forces, to 0.03 eV/Å unless a doubt says otherwise, by our optimiser, in which a learned potential only chooses the next point. Each energy is then a single point from a fresh start, with its total moment held at a whole number. Where a closed shell on a slab had orbitals that polarise easily, or a narrow gap, a start with opposed moments was tried too, and a triplet if that won, if the gap was narrow or, in r²SCAN+rVV10, if one atom had filled and empty levels close together. A molecule with a small gap was tried at other total moments. Other methods began from r²SCAN+rVV10's moments, and on a slab kept an open shell's total. The lowest state is given, and that search can miss a lower one. The values in HSE06-D3(BJ), rev-vdW-DF2 and RPBE are such single points on r²SCAN+rVV10's structures, and not those methods' own minima or saddles. RPBE has no dispersion term, so can put a state that dispersion binds, as it does a large adsorbed molecule, far too high. Short launches in RPBE start each run, seed its spins, and print the charges of r²SCAN+rVV10's orbitals, which they then hold still. Their energies and forces, of which VASP can warn, aren't used.", "search": "Paths were searched with the potential PET-MAD (PET-MAD-S 1.6, learned from r²SCAN without spin), with D3(BJ) added. From 4 choices of reacting atoms it relaxed 221 poses with the bonds half made, tried to climb from 32 of them to saddles, and drove the bonds from 20 other starts, and found 45 paths, repeats included. The choices were of these sorts: at an OH bonded to one Si, with that group's own hydrogen; at an OH bonded to one Si, with that group's own hydrogen, from a start that also touches an OH bonded to one Si. A second learned potential made 167 further searches for saddles and relaxed 200 poses of the adsorbed gas. The path that is given began as the second potential's proposal. 6 of the lowest paths were then tried in DFT. The record gives one that runs downhill from the gas if there is one, and otherwise the lowest, preferring those without side reactions. Each saddle has a negative curvature in DFT, and was followed down on both sides. A lower path, or another reaction altogether, may exist. Any barrier between the gas and the path's start wasn't searched for in DFT.", "clusters": "A value “on a cluster” is the slab's in HSE06-D3(BJ), plus the named method's less HSE06-D3(BJ)'s on C11H31N3O2Si3Zr, which is cut from each structure around the reacting atoms, with H on its 6 cut bonds. A gas is its own cluster. Those runs are PySCF's, all-electron and scalar-relativistic (X2C), with density fitting and no counterpoise correction. The functionals are in x2c-TZVPPall with added diffuse functions, and the VV10 and rVV10 terms are evaluated on densities that were converged without them. Whatever the cluster leaves out, such as most of a molecule's binding by dispersion, stays the hybrid's. As a test of the cut, the change from r²SCAN+rVV10 to HSE06-D3(BJ) in the reaction energy differs by 0.14 eV between cluster and slab, or 9% of that value. In six other cases, ωB97M-V's values on a cluster lay a mean 0.07 eV (6%) from its values on the whole slab in our DFT code, mostly binding more, and 0.19 eV (25%) for one adsorption.", "zero_point_terms": "They are harmonic, from the vibrations of 16 atoms at and around the reacting bonds, with all the others held. Each is for r²SCAN+rVV10's own states, and needn't suit a method whose value is between others. None is given for a value whose free molecule isn't wholly among those atoms. DFT's are from central differences of 0.03 Å, which soften the turning of an X–H, so that a free H₂'s or HF's reads up to about 200i cm⁻¹. "}, "known_errors": ["This sort of step missed our check against measurements. Against 4 measured apparent activation energies, of silanes with silica's OH and of water with Al–CH₃, with zero-point terms added, r²SCAN+rVV10 was off by 0.27 eV on average (31% of their mean size), and too low in 2. On the same structures the error was 0.26 eV (30%) in HSE06-D3(BJ), 0.28 eV (33%) in rev-vdW-DF2, 0.48 eV (56%) in RPBE. Of 5 differences over 0.3 eV between those cases, r²SCAN+rVV10 had the right sign in 3, and was off by 0.45 eV (55%) on average. One reference was measured in supercritical CO₂, and one is our slope through two measured rates. No barrier of a metal precursor, or on a nitride, was checked. As a rough test of energies, one molecule's ligand exchanges in r²SCAN+rVV10 released this share of a whole cycle's measured heat, which includes the film's condensation: 72% for Al₂O₃. These checks, and any counts of repeated searches, are from calculations in our DFT code, another code. On our DFT code's structures for 81 cases, VASP's barriers and energies differed from that code's by a mean 0.016 eV in r²SCAN+rVV10 (1.4% of their mean size), by 0.009 eV or less in HSE06-D3(BJ) and RPBE (under 1%), and by 0.031 eV in rev-vdW-DF2 (3%). In the 38 quickest of 64 cases that were repeated whole, r²SCAN+rVV10's values differed by a median 0.013 eV (1%). But three of those searches ended with another path or site, and had values up to fourfold, or 1.5 eV, apart.", "In 97 random steps of this kind, searched with one potential, a second search with twice the tries found a path more than 0.1 eV lower, or one with no barrier, in 16, where barriers averaged 0.9 eV. Three slower ones hadn't ended, and neither search can find a mechanism that wasn't among its routes.", "In our DFT code, a finer k-mesh moved barriers and reaction energies by under 0.01 eV on average (under 1%), and by 0.17 eV at most.", "Energies are electronic ones, extrapolated to no smearing, with no zero-point, thermal or entropy terms and no spin–orbit coupling. They hold for this slab and coverage, and the slab's size wasn't varied for this case."], "doubts": ["Some of these results are doubtful; see the notes after them."], "reacting_bonds": {"site_and_mechanism": "at an OH bonded to one Si, with that group's own hydrogen, from a start that also touches an OH bonded to one Si (as the search began, since a pair that it drew together doesn't meet on the path)", "bonds_to_form": ["H82–N106", "Zr85–O81"], "bonds_to_break": ["O81–H82"], "pairs_that_the_search_drew_together": ["Zr85–O75"], "bonds_free_to_break_or_stay": ["Zr85–N106"]}, "outcome": "Two saddles were found on the path. The path's largest rise is from the path's end to the products apart.", "values": [{"quantity": "barrier", "definition": "The energy of saddle 2 less that of intermediate 1. It's the path's largest rise from a minimum to a later saddle. In ωB97M-V on a cluster, another of the path's saddles or minima gives a larger value, which is the one given.", "eV": {"r²SCAN+rVV10": 0.05, "HSE06-D3(BJ)": 0.05, "rev-vdW-DF2": 0.08, "RPBE": 0.25, "ωB97M-V on a cluster": 0.04}, "agreement": "The slab's 3 methods with dispersion span 0.03 eV.", "zero_point_term_to_add_eV": {"r²SCAN+rVV10": 0.01}}, {"quantity": "saddle's energy from the gas", "definition": "The energy of saddle 2 less that of the reactants apart. It's negative where the saddle lies below the gas's level. In ωB97M-V on a cluster, another of the path's saddles or minima gives a larger value, which is the one given.", "eV": {"r²SCAN+rVV10": -1.07, "HSE06-D3(BJ)": -1.09, "rev-vdW-DF2": -1.04, "RPBE": 0.59, "ωB97M-V on a cluster": -1.02}, "agreement": "The slab's 3 methods with dispersion agree on the sign, and span 0.05 eV, or 5% of r²SCAN+rVV10's value. RPBE, without dispersion, has the opposite sign to r²SCAN+rVV10."}, {"quantity": "reverse barrier", "definition": "The energy of saddle 2 less that of the path's end. It's the largest such rise on the way back from the path's end. In RPBE and ωB97M-V on a cluster, another of the path's saddles or minima gives a larger value, which is the one given.", "eV": {"r²SCAN+rVV10": 0.78, "HSE06-D3(BJ)": 0.73, "rev-vdW-DF2": 0.65, "RPBE": 0.06, "ωB97M-V on a cluster": 0.91}, "agreement": "The slab's 3 methods with dispersion span 0.13 eV, or 17% of r²SCAN+rVV10's value.", "zero_point_term_to_add_eV": {"r²SCAN+rVV10": -0.04}}, {"quantity": "largest rise", "definition": "Each method's own largest rise from one state to a later one, between the reactants and the products, among the states that it calculated. In r²SCAN+rVV10 it's from the path's end to the products apart.", "eV": {"r²SCAN+rVV10": 0.31, "HSE06-D3(BJ)": 0.15, "rev-vdW-DF2": 0.23, "RPBE": 0.59, "ωB97M-V on a cluster": 0.25}, "agreement": "The slab's 3 methods with dispersion span 0.16 eV, or 52% of r²SCAN+rVV10's value.", "zero_point_term_to_add_eV": {"r²SCAN+rVV10": -0.07}}, {"quantity": "adsorption energy", "definition": "The energy of the path's start less that of the reactants apart. It's negative where the gas binds, before it reacts. Only places near the reacting sites were searched.", "eV": {"r²SCAN+rVV10": -1.09, "HSE06-D3(BJ)": -1.11, "rev-vdW-DF2": -1.06, "RPBE": 0.33, "ωB97M-V on a cluster": -1.06}, "agreement": "The slab's 3 methods with dispersion agree on the sign, and span 0.05 eV, or 5% of r²SCAN+rVV10's value. RPBE, without dispersion, has the opposite sign to r²SCAN+rVV10."}, {"quantity": "reaction energy", "definition": "The energy of the products apart less that of the reactants apart. It's negative where the step releases energy. The surface after was relaxed from this path's end, and may not be in its lowest form.", "eV": {"r²SCAN+rVV10": -1.55, "HSE06-D3(BJ)": -1.67, "rev-vdW-DF2": -1.47, "RPBE": -0.52, "ωB97M-V on a cluster": -1.69}, "agreement": "The slab's 3 methods with dispersion agree on the sign, and span 0.20 eV, or 13% of r²SCAN+rVV10's value. RPBE, without dispersion, has the same sign as r²SCAN+rVV10."}, {"quantity": "reaction energy to the lowest product found", "definition": "The same equation's energy, to the lowest product of a separate search over sites and conformers, which a learned potential proposed and DFT relaxed. No path to that product was calculated. This case's series take this value. Its route or site, before it relaxed: at an OH bonded to one Si, with that group's own hydrogen. In it O83 is bonded to Si56 and Zr85.", "eV": {"r²SCAN+rVV10": -1.79, "HSE06-D3(BJ)": -1.92, "rev-vdW-DF2": -1.72, "RPBE": -0.88}, "agreement": "The slab's 3 methods with dispersion agree on the sign, and span 0.20 eV, or 11% of r²SCAN+rVV10's value. RPBE, without dispersion, has the same sign as r²SCAN+rVV10."}, {"quantity": "reaction energy before anything leaves", "definition": "The energy of the path's end less that of the reactants apart.", "eV": {"r²SCAN+rVV10": -1.86, "HSE06-D3(BJ)": -1.82, "rev-vdW-DF2": -1.69, "RPBE": 0.56, "ωB97M-V on a cluster": -1.93}, "agreement": "The slab's 3 methods with dispersion agree on the sign, and span 0.17 eV, or 9% of r²SCAN+rVV10's value. RPBE, without dispersion, has the opposite sign to r²SCAN+rVV10."}, {"quantity": "desorption energy of what leaves", "definition": "The energy of the products apart less that of the path's end. It includes the surface's relaxation afterwards, and no barrier to it was searched for.", "eV": {"r²SCAN+rVV10": 0.31, "HSE06-D3(BJ)": 0.15, "rev-vdW-DF2": 0.23, "RPBE": -1.08, "ωB97M-V on a cluster": 0.25}, "agreement": "The slab's 3 methods with dispersion agree on the sign, and span 0.16 eV, or 52% of r²SCAN+rVV10's value. RPBE, without dispersion, has the opposite sign to r²SCAN+rVV10.", "zero_point_term_to_add_eV": {"r²SCAN+rVV10": -0.07}}], "rate_constants": {"about": "log₁₀ of rates in s⁻¹ over one saddle at one site, by harmonic transition-state theory. Each takes its method's energies, and r²SCAN+rVV10's quantum vibrations of the atoms that the zero-point terms cover, with those under 50 cm⁻¹ raised to that. The spread is that of the methods with dispersion. It isn't the whole error, since tunnelling, other paths, anharmonic motion and the other atoms' entropy are left out. None is given where a barrier is too low for the theory, or from a molecule that the method binds by under 3kT. They haven't been checked against measurements, and aren't rates of growth or etching.", "tables": [{"of": "From intermediate 1 over saddle 2. Another stretch of the step rises by more than this barrier, so the whole step can be slower.", "rates": [{"celsius": 100, "log10_per_second": {"r²SCAN+rVV10": 11.7, "HSE06-D3(BJ)": 11.8, "rev-vdW-DF2": 11.3, "RPBE": null, "ωB97M-V on a cluster": null}}, {"celsius": 200, "log10_per_second": {"r²SCAN+rVV10": 11.9, "HSE06-D3(BJ)": 12.0, "rev-vdW-DF2": 11.6, "RPBE": null, "ωB97M-V on a cluster": null}}, {"celsius": 300, "log10_per_second": {"r²SCAN+rVV10": 12.1, "HSE06-D3(BJ)": 12.1, "rev-vdW-DF2": 11.8, "RPBE": null, "ωB97M-V on a cluster": null}}, {"celsius": 400, "log10_per_second": {"r²SCAN+rVV10": 12.1, "HSE06-D3(BJ)": 12.2, "rev-vdW-DF2": 11.9, "RPBE": null, "ωB97M-V on a cluster": null}}]}, {"of": "Backwards from the path's end over saddle 2. The molecule can desorb instead, so this doesn't rank gases by how readily they react. In ωB97M-V on a cluster another saddle or minimum gives a larger rise, so there the step is probably slower.", "rates": [{"celsius": 100, "log10_per_second": {"r²SCAN+rVV10": 2.5, "HSE06-D3(BJ)": null, "rev-vdW-DF2": 4.3, "RPBE": null, "ωB97M-V on a cluster": 1.5}}, {"celsius": 200, "log10_per_second": {"r²SCAN+rVV10": 4.7, "HSE06-D3(BJ)": null, "rev-vdW-DF2": 6.1, "RPBE": null, "ωB97M-V on a cluster": 3.9}}, {"celsius": 300, "log10_per_second": {"r²SCAN+rVV10": 6.1, "HSE06-D3(BJ)": null, "rev-vdW-DF2": 7.3, "RPBE": null, "ωB97M-V on a cluster": 5.4}}, {"celsius": 400, "log10_per_second": {"r²SCAN+rVV10": 7.1, "HSE06-D3(BJ)": null, "rev-vdW-DF2": null, "RPBE": null, "ωB97M-V on a cluster": null}}]}]}, "notes": ["In the potential, 2 of the 45 paths that were found reached the product with no saddle.", "HSE06-D3(BJ)'s exact exchange is on VASP's coarser grid (PRECFOCK = Fast). "], "states": {"about": "All of these are r²SCAN+rVV10's, unless a key names another method. An atom's number is its place in the cell, and a bonded neighbour is any atom within about 1.3 times the sum of the covalent radii, which at a saddle can be a mere contact. Energies count from the surface before the step, with any arriving gas far away. An imaginary wavenumber is from DFT's curvature along a direction that the optimiser's model gave, so its size is roughly a lower limit. Stiff vibrations are the harmonic ones above 1300 cm⁻¹, of the atoms around the reacting bonds alone. A slab's gap and edges are those of the whole thin slab at its k-points, surface states and underside included, so they aren't the material's own. Those points omit Γ, so they can overstate even the slab's gap, and serve only to compare states. Where a molecule has no bound empty level, its LUMO is a state of its box. The dipole is the whole cell's, and is positive where its positive end is on top. Bader's charges are left out where their basins were doubtful, and on a slab with covalent bonds between like atoms, where their signs can mislead. Hirshfeld's are on another scale, and are usually several times smaller. ", "in_order": [{"state": "the surface before the step", "is": "a minimum", "lengths_Å": {"O81–H82": 0.96}, "stiff_vibrations_per_cm": [3783, 3785], "bonded_neighbours_Å": {"O75": "H76 0.96, Si50 1.67", "O81": "H82 0.96, Si55 1.67", "H82": "O81 0.96"}, "hirshfeld_charges_e": {"O75": -0.3, "O81": -0.3, "H82": 0.17}, "gap_eV": {"r²SCAN+rVV10": 1.55, "HSE06-D3(BJ)": 1.99}, "band_edges_from_the_vacuum_eV": {"r²SCAN+rVV10": {"highest_filled": -4.94, "lowest_empty": -3.39}, "HSE06-D3(BJ)": {"highest_filled": -5.25, "lowest_empty": -3.26}}, "dipole_e_Å": 0.22}, {"state": "the arriving gas", "is": "a molecule of ZrC₁₁H₂₃N₃", "lengths_Å": {"Zr85–N106": 2.07}, "bonded_neighbours_Å": {"Zr85": "N97 2.06, N115 2.06, N106 2.07, C89 2.54, C90 2.56, C88 2.57, C87 2.59, C86 2.59", "N106": "C105 1.44, C107 1.45, Zr85 2.07"}, "hirshfeld_charges_e": {"N106": -0.27}, "homo_lumo_gap_eV": {"r²SCAN+rVV10": 3.53, "HSE06-D3(BJ)": 4.4}}, {"state": "the path's start", "is": "a minimum", "energy_eV": -1.09, "lengths_Å": {"H82–N106": 1.53, "Zr85–O81": 3.67, "O81–H82": 1.06, "Zr85–O75": 5.36, "Zr85–N106": 2.16}, "bonded_neighbours_Å": {"O75": "H76 0.98, Si50 1.67", "O81": "H82 1.06, Si55 1.64", "H82": "O81 1.06", "Zr85": "N115 2.03, N97 2.06, N106 2.16, C86 2.52, C87 2.53, C88 2.55, C90 2.55, C89 2.57, C114 2.78", "N106": "C107 1.46, C105 1.46, Zr85 2.16"}, "hirshfeld_charges_e": {"O75": -0.31, "O81": -0.29, "H82": 0.08, "N106": -0.22}, "gap_eV": {"r²SCAN+rVV10": 1.54, "HSE06-D3(BJ)": 1.98}, "dipole_e_Å": 0.52}, {"state": "saddle 1", "is": "a saddle", "energy_eV": -1.08, "lengths_Å": {"H82–N106": 1.35, "Zr85–O81": 3.62, "O81–H82": 1.15, "Zr85–O75": 5.31, "Zr85–N106": 2.19}, "angles_deg": {"O81–H82–N106": 176, "Zr85–N106–H82": 101, "H82–O81–Zr85": 37, "N106–Zr85–O81": 43}, "imaginary_wavenumber_per_cm": 296, "bonded_neighbours_Å": {"O75": "H76 0.98, Si50 1.67", "O81": "H82 1.15, Si55 1.63", "H82": "O81 1.15, N106 1.35", "Zr85": "N115 2.02, N97 2.06, N106 2.19, C87 2.52, C86 2.52, C88 2.54, C90 2.55, C89 2.57, C114 2.77", "N106": "H82 1.35, C107 1.46, C105 1.46, Zr85 2.19"}, "hirshfeld_charges_e": {"O75": -0.31, "O81": -0.31, "H82": 0.07, "N106": -0.2}, "gap_eV": {"r²SCAN+rVV10": 1.53, "HSE06-D3(BJ)": 1.97}, "dipole_e_Å": 0.67}, {"state": "intermediate 1", "is": "a minimum", "energy_eV": -1.13, "lengths_Å": {"H82–N106": 1.11, "Zr85–O81": 3.58, "O81–H82": 1.47, "Zr85–O75": 5.14, "Zr85–N106": 2.26}, "bonded_neighbours_Å": {"O75": "H76 0.99, Si50 1.67", "O81": "Si55 1.61", "H82": "N106 1.11", "Zr85": "N115 2.01, N97 2.04, N106 2.26, C87 2.51, C86 2.53, C88 2.53, C90 2.56, C89 2.57, C114 2.74", "N106": "H82 1.11, C107 1.47, C105 1.47, Zr85 2.26"}, "hirshfeld_charges_e": {"O75": -0.31, "O81": -0.36, "H82": 0.06, "N106": -0.16}, "gap_eV": {"r²SCAN+rVV10": 1.5, "HSE06-D3(BJ)": 1.94}, "dipole_e_Å": 1.01}, {"state": "saddle 2", "is": "a saddle", "energy_eV": -1.07, "lengths_Å": {"H82–N106": 1.08, "Zr85–O81": 3.14, "O81–H82": 1.53, "Zr85–O75": 4.82, "Zr85–N106": 2.3}, "angles_deg": {"O81–H82–N106": 162, "Zr85–N106–H82": 90, "H82–O81–Zr85": 53, "N106–Zr85–O81": 54}, "bonded_neighbours_Å": {"O75": "H76 0.98, Si50 1.67", "O81": "Si55 1.61", "H82": "N106 1.08", "Zr85": "N115 2.04, N97 2.05, N106 2.30, C87 2.51, C88 2.51, C86 2.52, C90 2.55, C89 2.56", "N106": "H82 1.08, C107 1.47, C105 1.47, Zr85 2.30"}, "hirshfeld_charges_e": {"O75": -0.3, "O81": -0.36, "H82": 0.06, "N106": -0.15}, "gap_eV": {"r²SCAN+rVV10": 1.5, "HSE06-D3(BJ)": 1.94}, "dipole_e_Å": 0.93}, {"state": "the path's end", "is": "a minimum", "energy_eV": -1.86, "lengths_Å": {"H82–N106": 1.02, "Zr85–O81": 2.08, "O81–H82": 2.05, "Zr85–O75": 4.09, "Zr85–N106": 2.44}, "bonded_neighbours_Å": {"O75": "H76 1.01, Si50 1.65", "O81": "Si55 1.62, Zr85 2.08", "H82": "N106 1.02", "Zr85": "N115 2.07, N97 2.19, N106 2.44, O81 2.08, C89 2.59, C87 2.59, C86 2.59, C88 2.60, C90 2.61", "N106": "H82 1.02, C105 1.47, C107 1.47, Zr85 2.44"}, "hirshfeld_charges_e": {"O75": -0.31, "O81": -0.39, "H82": 0.08, "N106": -0.13}, "gap_eV": {"r²SCAN+rVV10": 1.52, "HSE06-D3(BJ)": 1.97}, "dipole_e_Å": 0.6}, {"state": "the surface after the step", "is": "a minimum", "lengths_Å": {"Zr85–O81": 1.98, "Zr85–O75": 4.03}, "stiff_vibrations_per_cm": [3039], "bonded_neighbours_Å": {"O75": "H76 1.00, Si50 1.65", "O81": "Si55 1.63, Zr85 1.98", "Zr85": "O81 1.98, N115 2.05, N97 2.12, C90 2.49, C89 2.51, C86 2.53, C88 2.57, C87 2.58, C114 2.89"}, "hirshfeld_charges_e": {"O75": -0.3, "O81": -0.4}, "gap_eV": {"r²SCAN+rVV10": 1.54, "HSE06-D3(BJ)": 1.98}, "band_edges_from_the_vacuum_eV": {"r²SCAN+rVV10": {"highest_filled": -4.46, "lowest_empty": -2.93}, "HSE06-D3(BJ)": {"highest_filled": -4.76, "lowest_empty": -2.78}}, "dipole_e_Å": 0.52}, {"state": "the leaving gas", "is": "a molecule of C₂H₇N", "lengths_Å": {"H82–N106": 1.01}, "bonded_neighbours_Å": {"H82": "N106 1.01", "N106": "H82 1.01, C107 1.45, C105 1.45"}, "hirshfeld_charges_e": {"H82": 0.1, "N106": -0.17}, "homo_lumo_gap_eV": {"r²SCAN+rVV10": 5.13, "HSE06-D3(BJ)": 5.61}}]}, "structures": {"about": "Positions in Å of the reacting groups and the atoms that hold them, with the vacuum along +z. The slab is periodic in its plane, so two bonded atoms may be printed a cell apart. The minima and saddles are r²SCAN+rVV10's.", "the path's start": "Si50 5.98 7.71 14.94; Si55 8.59 10.28 14.98; O75 5.68 8.29 16.47; H76 6.30 9.01 16.70; O81 7.90 10.40 16.47; H82 8.46 10.49 17.37; Zr85 7.90 11.79 19.87; C86 8.24 10.61 22.06; C87 7.30 11.63 22.31; C88 7.95 12.87 22.17; C89 9.31 12.62 21.85; C90 9.49 11.22 21.78; H91 8.06 9.54 22.09; H92 6.25 11.48 22.55; H93 7.49 13.85 22.28; H94 10.07 13.37 21.66; H95 10.41 10.71 21.54; C96 5.48 9.82 19.88; N97 6.03 11.06 19.38; C98 5.08 11.73 18.52; H99 4.55 9.99 20.45; H100 5.24 9.12 19.06; H101 6.18 9.31 20.55; H102 4.10 11.85 19.02; H103 4.90 11.16 17.59; H104 5.43 12.72 18.24; C105 10.55 10.94 18.40; N106 9.19 10.51 18.71; C107 9.16 9.09 19.02; H108 11.25 10.75 19.23; H109 10.95 10.40 17.52; H110 10.58 12.01 18.16; H111 9.53 8.48 18.18; H112 9.78 8.84 19.90; H113 8.13 8.76 19.23; C114 7.93 13.53 17.69; N115 8.20 13.66 19.12; C116 8.63 14.99 19.47; H117 8.83 13.75 17.09; H118 7.13 14.22 17.38; H119 7.60 12.52 17.42; H120 9.56 15.26 18.93; H121 7.87 15.73 19.19; H122 8.82 15.07 20.54", "saddle 1": "Si50 5.99 7.71 14.95; Si55 8.58 10.27 15.00; O75 5.72 8.31 16.48; H76 6.35 9.03 16.68; O81 7.93 10.38 16.49; H82 8.54 10.46 17.46; Zr85 7.93 11.81 19.82; C86 8.31 10.64 22.02; C87 7.37 11.67 22.27; C88 8.04 12.91 22.10; C89 9.39 12.65 21.76; C90 9.55 11.25 21.70; H91 8.12 9.58 22.06; H92 6.33 11.54 22.52; H93 7.59 13.89 22.20; H94 10.15 13.38 21.54; H95 10.47 10.72 21.46; C96 5.53 9.82 19.88; N97 6.06 11.06 19.36; C98 5.09 11.71 18.50; H99 4.60 9.99 20.46; H100 5.29 9.12 19.07; H101 6.25 9.33 20.55; H102 4.12 11.83 19.01; H103 4.91 11.13 17.58; H104 5.43 12.70 18.20; C105 10.56 10.92 18.33; N106 9.20 10.47 18.64; C107 9.19 9.06 19.01; H108 11.24 10.79 19.18; H109 10.99 10.33 17.50; H110 10.56 11.97 18.03; H111 9.59 8.43 18.20; H112 9.79 8.86 19.91; H113 8.16 8.72 19.20; C114 7.93 13.51 17.63; N115 8.22 13.65 19.05; C116 8.66 14.99 19.37; H117 8.82 13.72 17.02; H118 7.12 14.18 17.31; H119 7.61 12.48 17.38; H120 9.56 15.26 18.81; H121 7.89 15.73 19.11; H122 8.87 15.08 20.44", "saddle 2": "Si50 6.01 7.72 14.94; Si55 8.56 10.28 15.03; O75 5.80 8.31 16.49; H76 6.45 9.03 16.66; O81 7.97 10.38 16.52; H82 8.96 10.07 17.64; Zr85 7.89 11.48 19.46; C86 7.99 10.36 21.72; C87 7.06 11.42 21.83; C88 7.77 12.63 21.69; C89 9.14 12.32 21.53; C90 9.27 10.92 21.54; H91 7.76 9.30 21.77; H92 5.99 11.32 21.95; H93 7.34 13.62 21.70; H94 9.95 13.03 21.38; H95 10.20 10.37 21.43; C96 5.28 9.65 19.66; N97 6.04 10.70 19.02; C98 5.24 11.33 17.99; H99 4.36 10.04 20.13; H100 4.98 8.89 18.92; H101 5.87 9.15 20.43; H102 4.31 11.76 18.41; H103 4.95 10.61 17.21; H104 5.78 12.14 17.49; C105 10.82 10.52 18.46; N106 9.44 10.02 18.60; C107 9.39 8.62 19.05; H108 11.32 10.58 19.43; H109 11.41 9.86 17.81; H110 10.80 11.52 18.01; H111 9.98 7.98 18.38; H112 9.79 8.52 20.06; H113 8.36 8.28 19.03; C114 7.99 13.44 17.32; N115 8.25 13.35 18.76; C116 8.66 14.65 19.24; H117 8.88 13.80 16.80; H118 7.16 14.13 17.12; H119 7.74 12.46 16.90; H120 9.57 14.99 18.72; H121 7.88 15.40 19.05; H122 8.87 14.64 20.31", "the path's end": "Si50 5.98 7.61 15.00; Si55 8.66 10.29 15.06; O75 5.62 7.85 16.59; H76 5.85 8.71 17.06; O81 8.26 10.48 16.62; H82 9.81 9.42 17.43; Zr85 7.78 10.65 18.64; C86 6.87 9.40 20.71; C87 6.38 10.72 20.81; C88 7.46 11.58 21.04; C89 8.64 10.80 21.07; C90 8.27 9.45 20.90; H91 6.30 8.50 20.55; H92 5.34 11.03 20.72; H93 7.40 12.65 21.15; H94 9.65 11.16 21.23; H95 8.93 8.60 20.92; C96 4.53 9.86 18.59; N97 5.76 10.22 17.90; C98 5.34 10.94 16.70; H99 3.97 10.75 18.93; H100 3.86 9.32 17.90; H101 4.70 9.21 19.44; H102 4.71 11.81 16.95; H103 4.73 10.29 16.05; H104 6.19 11.29 16.11; C105 10.94 9.18 19.09; N106 9.65 9.10 18.39; C107 9.15 7.72 18.28; H108 10.83 8.86 20.13; H109 11.68 8.54 18.60; H110 11.29 10.22 19.08; H111 9.89 7.06 17.80; H112 8.91 7.33 19.26; H113 8.24 7.71 17.67; C114 7.97 13.37 17.29; N115 8.37 12.63 18.48; C116 9.06 13.56 19.35; H117 8.84 13.79 16.77; H118 7.31 14.21 17.56; H119 7.42 12.75 16.58; H120 9.89 14.03 18.80; H121 8.40 14.37 19.70; H122 9.49 13.07 20.23"}, "notes_on_the_results": {"doubts": ["One of the potential's lowest adsorbed complexes reacted as DFT relaxed it, by this step or another, so there may be a way with no barrier, or a deeper well before the saddle.", "At saddle 2 none of the step's own bonds is clearly forming or breaking: each is either well beyond a bond's length or little changed by the unstable mode, in which H119 moves most. So it's either a very loose saddle or that of another motion on the way, such as a group's turning. Values that rest on it are this path's, and a better path may lie lower."]}, "run_times": ["search for the step's paths with the learned potential PET-MAD and D3(BJ) (122 atoms): 5,185 s on 16 vCPUs (AMD EPYC).", "first guesses at the step's saddles with the learned potential PET-MAD and D3(BJ) (122 atoms): 529 s on 16 vCPUs (AMD EPYC).", "searches for saddles and their ends with a learned potential, and not DFT, 3 runs (122 atoms): 35 to 207 s each on one shared H100.", "relaxations with a learned potential, and not DFT, 2 runs (112 to 122 atoms): 28 to 77 s each on one shared H100.", "checks of the proposed structures with the learned potential PET-MAD and D3(BJ), 2 runs (122 atoms): 92 to 306 s each on 8 vCPUs (AMD EPYC).", "search for the lowest product with the learned potential PET-MAD and D3(BJ) (122 atoms): 768 s on 16 vCPUs (AMD EPYC).", "single points of a molecule or a capped cluster in HSE06-D3(BJ), ωB97M-V, r²SCAN+rVV10, in a triple-zeta basis, in PySCF, 2 runs (10 to 13 atoms): 27 to 61 s each on 8 vCPUs (AMD EPYC, Intel Xeon).", "single points of a molecule or a capped cluster in HSE06-D3(BJ), ωB97M-V, r²SCAN+rVV10, in a triple-zeta basis, in PySCF, 2 runs (38 to 41 atoms): 483 to 607 s each on 16 vCPUs (AMD EPYC).", "single points of a molecule or a capped cluster in HSE06-D3(BJ), ωB97M-V, r²SCAN+rVV10, in a triple-zeta basis, in PySCF, 5 runs (51 atoms): 495 to 782 s each on 32 vCPUs (AMD EPYC, Intel Xeon)."]}